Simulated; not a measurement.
{"formula": "Fe(BF4)F", "space_group": "C2/c", "property": "magnetic ground state among collinear orders", "method": {"name": "r²SCAN+U (U = 2.5 eV on Fe)", "program": "dft", "known_error": "On oxides and halides with a U in our tests, it told rightly whether a magnet has a net moment or is an antiferromagnet in 158 of 184, missed measured ordered moments by 0.3 μB on average, and gave an order to 10 of 11 that really have none. Its competing phases and elements may have used one too. Put on one zero, their energies agreed within 0.13 meV per atom in nine of ten, but about one magnetic run in fifty ended in another state."}, "notes": ["The moments are spins alone, and a site's is that within a sphere whose radius is about 0.4 of its atom's shortest bond.", "In our tests on five chlorides and bromides, the gap in r²SCAN with a U was up to 1.5 eV too narrow. We have tested no fluoride, whose gap may be several eV too narrow."], "caution": "Some of these results are doubtful; see the notes after them.", "values": {"magnetic_order": "antiferromagnetic", "kind_of_order_is_decided_in_this_method": true, "net_moment_μB_per_formula_unit": 0.0, "site_moments_μB": {"Fe": [3.38, -3.38]}, "list_of_orders": [{"order": "spins opposed in all of the Fe–Fe pairs at 3.62 Å and all at 5.35 Å", "energy_meV_per_magnetic_atom": -18.4}, {"order": "spins opposed in all of the Fe–Fe pairs at 3.62 Å and half at 5.35 Å", "energy_meV_per_magnetic_atom": -18.3}, {"order": "the ground state's order (spins opposed in all of the Fe–Fe pairs at 3.62 Å and none at 5.35 Å)", "energy_meV_per_magnetic_atom": -18.3}, {"order": "spins opposed in half of the Fe–Fe pairs at 3.62 Å and all at 5.35 Å", "energy_meV_per_magnetic_atom": -9.3}, {"order": "parallel spins", "energy_meV_per_magnetic_atom": 0}]}, "structure": {"cell": {"a": 6.954, "b": 8.123, "c": 7.227, "beta": 116.09}, "sites": [["Fe", "4a", 0, 0, 0], ["B", "4e", 0, 0.3404, 0.25], ["F", "4e", 0, 0.9189, 0.25], ["F", "8f", 0.0868, 0.2407, 0.147], ["F", "8f", 0.1614, 0.4396, 0.3931]], "relaxed_in": "r²SCAN+U (U = 2.5 eV on Fe)", "starting_structure": "a calculated one from the Alexandria database"}, "ground_state": {"method": "r²SCAN+U", "program": "dft", "energy_above_hull_meV_per_atom": 5}, "notes_on_the_results": {"notes": ["By their coarse meshes of k-points, the list's energies can be several meV off.", "The crystal lies 5 meV per atom above another structure of this formula, one from our own calculations in space group P4/n.", "Spins are opposed in all of the Fe–Fe pairs at 3.61 Å. The spins form alternating (001) layers, 3.2 Å apart.", "This is the lowest state found from ten collinear starts. The list's distances and energies, per Fe, are from rougher runs with fewer k-points, on the structure relaxed from parallel spins. With the two compared states relaxed and with the full k-points, this state lies 18.5 meV per Fe below parallel spins. The order that is lowest in the list has no final run to set against this one, so the pattern of the opposed spins is in doubt. The list leaves out further states, from −9.2 up.", "The electrons with a U may settle in several states, and this is the lowest that a search found in this cell."]}}